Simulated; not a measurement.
{"formula": "LaScTe3", "space_group": "Pnma", "property": "Bader charges", "method": {"name": "r²SCAN+rVV10, with Bader's analysis of the density", "program": "our DFT code", "known_error": "In our tests on over 100 crystals, our DFT code's and VASP's mean charges of an element differed by 0.01 e in the median, and by about 0.3 e at most, in perchlorates, where our DFT code's match a calculation with all the electrons."}, "notes": ["A Bader charge is not an oxidation state: in a salt it's usually smaller, and in an alloy it also counts how the atoms share the space.", "Our own script averages the atoms' charges, and gives any maximum of the density on a bond between two like atoms of a non-metal or metalloid to those atoms.", "The values leave out spin–orbit coupling."], "caution": "The crystal's structure or ground state is in some doubt; see the notes after the results.", "values": {"mean_charges_e": {"La": 1.74, "Sc": 1.67, "Te": -1.14}, "mean_basin_volumes_Å3": {"La": 23.5, "Sc": 11.6, "Te": 38.6}}, "structure": {"cell": {"a": 9.095, "b": 4.366, "c": 15.2}, "sites": [["La", "4c", 0.0909, 0.25, 0.1729], ["Sc", "4c", 0.3429, 0.25, 0.9503], ["Te", "4c", 0.1888, 0.25, 0.7866], ["Te", "4c", 0.3452, 0.25, 0.5126], ["Te", "4c", 0.4772, 0.25, 0.1184]], "relaxed_in": "r²SCAN+rVV10", "starting_structure": "a calculated one from the Alexandria database"}, "ground_state": {"method": "r²SCAN+rVV10", "program": "our DFT code", "energy_above_hull_meV_per_atom": 28, "magnetic_order": "none"}, "notes_on_the_results": {"notes": ["The remaining notes are on the crystal's structure and ground state.", "Another structure of this formula, one built by analogy with a form of LaScO₃, in space group Pnma too but with its atoms arranged differently, lies 26 meV per atom below the crystal.", "In r²SCAN+rVV10, a gap as narrow as this crystal's is often half the real one, or less.", "Spin–orbit coupling takes the ground state's density of states at the Fermi level from 0.00 to 0.03 per eV per atom."]}, "run_times": {"this_property": ["Our DFT code, r²SCAN+rVV10 single point with Bader charges (20 atoms, 72 k-points): 23 s on 16 vCPUs (AMD EPYC)."]}}